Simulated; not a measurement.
{"formula": "Ag3Ga4", "space_group": "P-1", "property": "plasma frequency and Fermi velocity", "method": {"name": "r²SCAN", "program": "The DFT code and BoltzTraP2 26.3.1", "known_error": "In our tests on 28 metals, its plasma frequencies missed the measured ones by 13% in the median and were mostly too high, most of all in the magnets Fe and FeSn, at 1.7 and 2.6 times the measured."}, "notes": ["BoltzTraP2 interpolated the bands from 6832 irreducible k-points. The sums over the Fermi surface are at 300 K, without spin–orbit coupling. The plasma frequency is Drude's, unscreened. All electrons are taken to have one mean free path λ, which isn't calculated. Correlations that make electrons heavier are left out."], "caution": "The crystal's structure or ground state is in some doubt; see the notes after the results.", "values": {"plasma_frequency_eV": 6.65, "rms_fermi_velocity_1e5_m_per_s": 10.5, "resistivity_times_mean_free_path_1e-16_ohm_m2": 12.2, "lowest_plasma_frequency_eV": 5.88, "highest_plasma_frequency_eV": 7.06, "resistivity_times_mean_free_path_along_best_axis_1e-16_ohm_m2": 10.5, "resistivity_times_mean_free_path_along_worst_axis_1e-16_ohm_m2": 14.7}, "structure": {"cell": {"a": 2.896, "b": 4.763, "c": 9.443, "alpha": 88.43, "beta": 80.53, "gamma": 72.49}, "sites": [["Ag", "1a", 0, 0, 0], ["Ag", "2i", 0.5686, 0.1369, 0.7207], ["Ga", "2i", 0.6523, 0.2916, 0.4069], ["Ga", "2i", 0.216, 0.4363, 0.1373]], "relaxed_in": "r²SCAN", "starting_structure": "a calculated one from the Alexandria database"}, "ground_state": {"method": "r²SCAN", "program": "dft", "energy_above_hull_meV_per_atom": 57, "magnetic_order": "none"}, "notes_on_the_results": {"notes": ["The plasma frequency is 7.06 eV at 13° from a, 6.95 at 5° from [11−1] and 5.88 at 20° from the normal to the ac plane, with a root mean square of 6.65. On their own k-mesh, these sums have 0.27 states per eV and atom at the Fermi level.", "The resistivity times λ is 10.5 × 10⁻¹⁶ Ω m² at 4° from a, 12.0 at 7° from [01−1] and 14.7 at 20° from the normal to the ac plane, with a harmonic mean of 12.2.", "The remaining notes are on the crystal's structure and ground state.", "The crystal's relaxation moved far from the starting structure."]}, "run_times": {"this_property": ["r²SCAN single point with band energies, 12 runs (7 atoms, 384 k-points): from 12 s (bands at 320 k-points) to 24 s (bands at 1,367 k-points) on 16 vCPUs (AMD EPYC), summing to 3.8 min.", "BoltzTraP2, band interpolation and Boltzmann transport, 3 runs (7 atoms): from 9 s (5 bands, 322 irreducible k-points) to 24 s (5 bands, 2,434 irreducible k-points) on 4 vCPUs (AMD EPYC), summing to 44 s.", "BoltzTraP2, band interpolation and Boltzmann transport (7 atoms, 6 bands, 6,832 irreducible k-points): 1.9 min on 32 vCPUs (AMD EPYC).", "Together these used 2.1 vCPU-hours."]}}